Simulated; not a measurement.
{"formula": "PuTa2O7", "space_group": "C2/m", "property": "relaxed structure and formation energy", "method": {"name": "r²SCAN+U (U = 1 eV on Pu)", "program": "dft", "known_error": "On 18 oxides and halides of Np and Pu in our tests, each left out of the fit of its elements' energies, it missed measured formation enthalpies by 0.04 eV per atom on average, but, partly against estimated enthalpies, it put some halides 0.05 to 0.27 too low."}, "notes": ["A learned potential took the relaxation's first steps, and DFT finished it. No distortion of lower symmetry was looked for, except any that an order of spins or orbitals brings, so the crystal may be unstable against one.", "The values with spin–orbit coupling rest on a further run, with no atom moved and the spins started along c. All the others leave it out.", "The hull is built from a list of measured and predicted phases of these elements, in the same method. Most of those were relaxed by a learned potential and then loosely by DFT, which in a few left the potential's cell as it was.", "The energies of the metals with a U, and of O₂, F₂ and Cl₂, each have a shift that is fitted to measured formation enthalpies.", "The density takes Pu's mass number as 244.", "A label such as Ta1 counts that element's sites, in the structure's order.", "The formation energy is relative to Pu's fitted energy, bcc Ta and O₂'s fitted energy.", "Our list of phases has no other structure of this formula, so none was compared.", "The moments on plutonium are the spins alone, without the orbital moment, which opposes the spin and is usually as large or larger. The real moments on plutonium, and their order, may be quite different, or they may vanish.", "Plutonium has no stable isotope, so this crystal is radioactive.", "The formation energy isn't corrected for spin–orbit coupling.", "In our tests on NpO₂ and PuO₂, the gap in r²SCAN+U was 0.9 to 1.4 eV too narrow (against the measured gaps in McCleskey et al., J. Appl. Phys. 113, 013515, 2013).", "r²SCAN+U can choose the wrong magnetic order, or give one to a crystal that really has none."], "caution": "Some of these results are doubtful; see the notes after them.", "structure": {"cell": {"a": 15.534, "b": 3.842, "c": 8.155, "beta": 96.5}, "sites": [["Pu", "4i", 0.1937, 0, 0.1694], ["Ta", "4i", 0.3919, 0, 0.5287], ["Ta", "4i", 0.4274, 0, 0.1293], ["O", "4i", 0.0923, 0, 0.8924], ["O", "4i", 0.1078, 0, 0.4179], ["O", "4i", 0.2993, 0, 0.6681], ["O", "4i", 0.3022, 0, 0.9929], ["O", "4i", 0.3317, 0, 0.3103], ["O", "4i", 0.444, 0, 0.8869], ["O", "4i", 0.4847, 0, 0.3597]], "relaxed_in": "r²SCAN+U (U = 1 eV on Pu)", "before_relaxation": {"source": "a guess, made by putting other elements into another crystal's structure, and relaxing or resizing it with learned potentials", "space_group": "C2/m", "cell": {"a": 15.679, "b": 3.839, "c": 8.082, "beta": 96.03}, "sites": [["Pu", "4i", 0.1954, 0, 0.1693], ["Ta", "4i", 0.3924, 0, 0.5324], ["Ta", "4i", 0.4267, 0, 0.1287], ["O", "4i", 0.0927, 0, 0.8944], ["O", "4i", 0.1069, 0, 0.4131], ["O", "4i", 0.2977, 0, 0.6681], ["O", "4i", 0.3026, 0, 0.9963], ["O", "4i", 0.3322, 0, 0.313], ["O", "4i", 0.4446, 0, 0.8854], ["O", "4i", 0.4838, 0, 0.36]]}}, "values": {"formation_energy_eV_per_atom": -3.327, "energy_above_hull_meV_per_atom": 0, "band_gap_eV": 1.99, "gap_is_direct": false, "least_direct_gap_eV": 2.1, "density_g_per_cm3": 9.86, "volume_Å3_per_atom": 12.09, "magnetic_order": "ferromagnetic", "kind_of_order_is_decided_in_this_method": false, "net_moment_μB_per_formula_unit": 4.0, "band_gap_with_spin_orbit_eV": 2.02, "dimensions_of_bonding": 3, "is_polar": false, "nearest_neighbours_Å": {"Ta–O": 1.92, "Pu–O": 2.32}, "neighbours": {"Pu": "10 O at 2.32 to 2.87 Å", "Ta1": "6 O at 1.92 to 2.10 Å", "Ta2": "7 O at 1.95 to 2.21 Å [TaO₇ pentagonal bipyramid]", "O1 and O2": "2 Ta at 1.95 to 1.97 Å (154 to 160° apart) and 1 Pu at 2.55 to 2.60 Å", "O3": "1 Ta at 1.93 Å and 2 Pu at 2.33 Å", "O4": "1 Ta at 2.13 Å and 3 Pu at 2.34 Å", "O5": "2 Ta at 1.92 and 2.21 Å and 1 Pu at 2.32 Å", "O6": "2 Ta at 2.02 Å (108° apart) and 2 Pu at 2.87 Å", "O7": "3 Ta (1 at 1.99, 1 at 2.03 and 1 at 2.10 Å)"}, "shortest_distances_of_other_pairs_Å": {"Ta–Ta": 3.26, "Pu–Ta": 3.48, "Pu–Pu": 3.84}, "lowest_mixture_of_other_formulas": [{"formula": "Ta2O5", "space_group": "C2/c", "share_of_atoms": 0.7, "formation_energy_eV_per_atom": -3.196, "structure_is_by_analogy": true}, {"formula": "PuO2", "space_group": "Fm-3m", "share_of_atoms": 0.3, "formation_energy_eV_per_atom": -3.613, "structure_is_from": "the Materials Project"}], "energy_above_that_mixture_meV_per_atom": -6}, "notes_on_the_results": {"notes": ["Another state ties with parallel spins, which are shown by convention.", "Through its 10 O, Pu shares faces with 2 Pu and 2 Ta, edges with 2 Pu and 3 Ta, and corners with 3 Ta. Through its 6 O, Ta1 shares edges with 2 Pu and 2 Ta, and corners with 1 Pu and 3 Ta (Ta–O–Ta 136 to 154°). Through its 7 O, Ta2 shares faces with 2 Pu, edges with 1 Pu and 2 Ta, and corners with 2 Pu and 3 Ta.", "The relaxed crystal is itself among the listed phases, one built by analogy with a form of ThTa₂O₇.", "The magnetic order is undecided, since the lowest states are too close to rank with confidence.", "The gap depends on the order: in r²SCAN+U and on the same k-points, another state, with opposed spins and no net moment, has a gap that is 0.05 eV wider.", "Occupations of the f shells' natural orbitals, out of 1 for each spin, with U = 1 eV on Pu: Pu, majority 0.99 × 4, 0.20, 0.12, 0.09 and minority 0.15, 0.08, 0.06, 0.04, 0.03 × 3. These 5f orbitals are found without spin–orbit coupling, which would mix them, so the real states are combinations of them.", "The electrons with a U may settle in several states, and this is the lowest that a search found in this cell.", "The band gap is indirect, from the zone-boundary point k = (1, 0, 0) to a point near k = (0, 0.4, 0.5). Both edges of the gap belong to the majority spin. The least direct gap within one spin lies at the zone-boundary point k = (1, 0, 0). Here k is in the reciprocal axes of the conventional cell."]}, "run_times": {"relaxation_and_ground_state": ["The learned potential PET-OMat, first guess at the structure, which DFT may not use (20 atoms): 9 s on 4 vCPUs (AMD EPYC).", "r²SCAN+U single point, 6 runs (20 atoms, spin-polarised): from 30 s (25 k-points, light settings) to 72 s (48 k-points, light settings) on 4 vCPUs, summing to 4.5 min.", "r²SCAN+U single point, 12 runs (spin-polarised): from 19 s (20 atoms, 64 k-points, light settings) to 94 s (40 atoms, 80 k-points) on 16 vCPUs (Intel Xeon), summing to 7.8 min.", "r²SCAN+U search for the lowest filling of the orbitals, 2 runs (20 atoms, 10 k-points, spin-polarised, light settings): 22 to 29 s each on 4 vCPUs.", "r²SCAN+U relaxation (20 atoms, 48 k-points, spin-polarised, 10 steps): 2.9 min on 16 vCPUs (Intel Xeon).", "r²SCAN+U single point with band energies, 3 runs (20 atoms, spin-polarised): from 26 s (24 k-points, bands at 15 k-points) to 66 s (160 k-points, bands at 89 k-points) on 16 vCPUs (Intel Xeon), summing to 2.3 min.", "r²SCAN+U+SOC single point with band energies (20 atoms, 24 k-points, bands at 15 k-points): 2.0 min on 16 vCPUs (Intel Xeon).", "Together these used 4.4 vCPU-hours."]}}